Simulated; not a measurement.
{"formula": "Cs3Pa2Se5F2", "space_group": "I4/mmm", "property": "altermagnetism and spin splitting", "method": {"name": "r²SCAN+rVV10", "program": "dft", "known_error": "Its classing of a given order agreed with a second analysis for all 137 antiferromagnets in our tests, so it is as sure as the calculated order and structure."}, "notes": ["These values belong to the calculated collinear order, which may well not be the real one, and another order would have others.", "The values leave out spin–orbit coupling.", "The remaining notes are on the crystal's structure and ground state.", "Few compounds of Pa have been made, so a missing competing phase is likelier than usual.", "A partly filled 5f shell has several states in r²SCAN, and a calculation can end in one that is up to 0.1 eV per atom above the lowest, with another gap and another ranking of the magnetic orders.", "The moments on protactinium are the spins alone, without the orbital moment, which opposes the spin and is usually as large or larger. The real moments on protactinium, and their order, may be quite different, or they may vanish.", "r²SCAN puts the filled 5f levels of protactinium too high and the empty ones too low, which can close a gap.", "r²SCAN+rVV10 can give a metal moments that are too large, or that the real one lacks, and can choose the wrong order."], "caution": "The crystal's structure or ground state is in some doubt; see the notes after the results.", "structure": {"cell": {"a": 5.604, "c": 25.772}, "sites": [["Cs", "2a", 0, 0, 0], ["Cs", "4e", 0, 0, 0.1961], ["Pa", "4e", 0, 0, 0.393], ["Se", "2b", 0, 0, 0.5], ["Se", "8g", 0, 0.5, 0.1103], ["F", "4e", 0, 0, 0.3096]], "relaxed_in": "r²SCAN+rVV10", "starting_structure": "a calculated one from the Alexandria database"}, "values": {"is_altermagnet": false, "largest_spin_moment_within_a_sphere_μB": 0.44}, "ground_state": {"method": "r²SCAN+rVV10", "program": "dft", "energy_above_hull_meV_per_atom": 34, "magnetic_order": "antiferromagnetic", "kind_of_order_is_decided_in_this_method": false}, "notes_on_the_results": {"notes": ["In the calculated order, spins are opposed in all of the Pa–Pa pairs at 5.51 Å and in all at 5.60 Å. The real crystal's pattern can be another.", "It isn't an altermagnet, since a translation takes one spin's atoms to the other's, which makes the two spins' bands the same at every k-point. None of the orders that were searched is one.", "The remaining notes are on the crystal's structure and ground state.", "The magnetic order is undecided, since the lowest states are too close to rank with confidence."]}}